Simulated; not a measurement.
{"title": "A matched pair for the selective deposition of HfO₂: Hf(NMe₂)₄, with SiMe₃(NMe₂) as the inhibitor, on W(110) and on fluorinated Si₃N₄", "precursor": "Hf(NMe₂)₄ [tetrakis(dimethylamido)hafnium]", "inhibitor": "SiMe₃(NMe₂) [(dimethylamino)trimethylsilane]", "co-reactant": "H₂O [water]", "series": ["Selective deposition: Hf(NMe₂)₄ [tetrakis(dimethylamido)hafnium], after SiMe₃(NMe₂) [(dimethylamino)trimethylsilane], on two surfaces. The first is bare W(110), and the second is each member in turn"], "method": "Plane-wave PAW DFT, on periodic slabs. Learned potentials quenched any glass and proposed the poses and paths, and r²SCAN+rVV10 refined the lowest, so it gives the structures, bond lengths and charges. The other functionals' energies are single points on those structures, with hybrids only where the slab has a gap. A lower pose or path may exist, and only a few sorts of first reaction were searched. On a layer those were up to three sorts at what is left of the surface, and one attack on the inhibitor.", "known_errors": "Such calculations failed our test of whether they predict a measured selectivity. A kinetic rule, which we fixed beforehand, turned their energies into a call of growth on one surface, on the other, or with no selectivity. It was right for 22 of 50 published cases (44%), where always saying “no selectivity” is right for 25. Of the 25 selective cases it got 6 and had 3 backwards, and it called 9 of the other 25 selective. Where all the functionals agreed it was right for 19 of 38. On 24 further cases it got 11, as does that same guess. This tests the slabs, the energies and that rule together, and says nothing of any one energy's accuracy. The simpler comparisons of rates that are given here weren't tested themselves, and neither they nor the methods' agreement should be read as a forecast of whether or where a film grows. Each surface is one small, ideal patch, which is taken to stay as it is. A rate is that of the most reactive site that was found, however scarce, so a face with few such sites can seem as reactive as one with many. Steps, grain boundaries, dirt, later reactions, the precursor's decomposition in the gas and the growth of nuclei are left out, so a ratio of first steps' rates isn't a film's selectivity. This method's transition states missed our check against measurements: r²SCAN+rVV10 put 18 of 19, mostly of small molecules on silicon and metals, lower against the gas than experiments do, and was off by 0.38 eV on average (76% of their mean size, or 3.7 decades in a rate at 250 °C), and rev-vdW-DF2 by 0.30 eV (59%). A second check judged r²SCAN+rVV10's mean errors by pass marks that we fixed beforehand. Its measurements are mostly of small molecules, and its desorptions mostly of weakly bound ones, near 200 K. The 55 free-energy barriers to desorption from metals were 22% off, mostly too high, which passes, but is no better than guessing one value for all (rev-vdW-DF2 was 30% off, mostly too low, and misses). Without Au and Ag r²SCAN+rVV10's error is 32%, which would miss. The 31 on bare oxides and graphite were 18% off, which passes (rev-vdW-DF2 was 29% off, and misses). The 20 prefactors of desorption were 1.5 decades off, mostly too high, which only just passes, but is no better than guessing one value for all. The 16 free-energy barriers to a first reaction on metals were 26% off, mostly too low, which misses (rev-vdW-DF2 was 26% off, mostly too low, and misses). The 14 free-energy barriers to a layer's decomposition on metals were 51% off, mostly too high, which misses, and is no better than guessing one value for all (rev-vdW-DF2 was 50% off, and misses). The worst was four times too high, in a perfect layer that left its fragments no free site, and 3 more layers gave no value. The 10 chances that a precursor reacts at a collision were 4.2 decades off, too high in 8, which misses, and is no better than guessing one value for all (rev-vdW-DF2 was 4.0 decades off, too high in 8, and misses). About half of those references are our estimates from the dose that saturates a face, whereas the calculation is for its best site. The 12 chances that H₂ or CH₄ reacts at a collision with a metal were 1.6 decades off, too high in 12, which passes (rev-vdW-DF2 was 1.0 decades off, too high in 10, and passes). The 43 full layers' densities were 27% off, which misses. On metals the outcome was right for 42 of 43 molecules that react on heating, and 18 of 27 that leave whole, which misses. Another 5 of its slowest cases hadn't ended. No rate was checked for a precursor of Mo, Ru or Hf, on a native oxide, or for any precursor on a layer. The fluorinated Si₃N₄ slab isn't in its lowest form. The values here count from the slab as it was prepared, unless they say otherwise.", "definitions": "Energies are electronic ones, in eV, with no zero-point term. A binding energy, a top and a reaction energy count from the surface and the molecule apart, and are negative where they lie lower. A reaction's top is its highest saddle, or what stands in for one, and its products may lie higher still. Its barrier is that top above the whole molecule's bound state, as it's given. No barrier was searched between that state and the gas or a path's start, so the desorption barrier is taken as the binding's size. A reaction's values are those of the site where its path was followed, and its product may lie lower at another. A table of the fastest reaction's rates takes each method's own fastest at each temperature. But on a layer each reaction's way in from the gas was followed too, and gives the top where it's the harder step. A layer's loss counts from the intact layer, with any co-reactant apart. It's that of one of the better-held molecules, so a weaker one may go sooner, and the last ones later. A method that has no value for it is given r²SCAN+rVV10's in the fates. Those and the uptakes are a freshly dosed layer's, before any co-reactant. A star marks what is bound to the surface, and ·H a molecule or ligand that has taken up a hydrogen.", "rates": {"about": "Rates are by transition-state theory, from each named method's energies on r²SCAN+rVV10's structures, with a value for each temperature. The spread is the range of the methods' logarithms. rev-vdW-DF2 and optB88-vdW are close kin, so their agreement shows little. Gases are ideal, with their translation, rigid rotation, symmetry number and spin. Calculated vibrations are r²SCAN+rVV10's harmonic ones, of the whole molecule and of the surface's light atoms that it engages. A small imaginary one counts as real, and any under 50 cm⁻¹ is raised to that. Estimated vibrations come from a rule of ours, which turns a gas's rigid motions into soft vibrations and is fitted to calculated ones, so their prefactors are only typical ones. On 919 calculated states, most of them outside that fit, it misses the free energy's thermal part by 12% on average (about 13-fold in a rate at 280 °C), and by far more with bulky ligands, so it's shifted to match a like calculated state where there is one. For a bulky precursor that is bonded or reacting on an insulator's layer, that shift instead comes from fits of ours to how tightly its structure is held, made on about 4,000 calculated states. With each face left out in turn, they miss those states' thermal part by 5% on average (about threefold in a rate at 250 °C). They're less sure in the most crowded states, and at a top that is no saddle. On a conductor's layer the same fits are used, and are less sure, since they were made on insulators. They're corrected there by half of their mean miss on the clean face, for that precursor or else for others. Every site is taken to cover 0.2 nm², to match the calculated one, to ignore its neighbours and to trap each molecule that strikes it while it's empty. Desorption follows from that by detailed balance. “At once” marks a constant over kT/h, about 10¹³ s⁻¹, where this theory fails and no spread is given. A reaction's rate is how fast an unreacted site is converted for good, if that were its only reaction. A product can fall back until its by-product leaves, or until a further step uses it up, which is assumed to take a second. Only the time that a site spends unreacted is counted, so a rate can exceed that step's. A layer's group that leaves as a molecule counts as lost only once it's in the gas. An H atom that splits off an arriving molecule on a metal is assumed not to return. The rate includes the wait for a molecule, so it can't exceed the collisions, and methods that all reach that limit may still differ on the barrier. Tunnelling, other conformers and a weakly bound molecule's free gliding are left out, so the spread isn't the whole error. These are single steps on an ideal face, and not rates of growth.", "celsius": [150, 250, 350], "pressures_Pa": {"precursor": 10, "inhibitor": 100, "co-reactant": 100}}, "surfaces": {"W(110)": {"is": "bare W(110)", "work_function_eV": {"r²SCAN+rVV10": 4.99}}, "fluorinated Si₃N₄": {"is": "amorphous Si₃N₄ with 4.3 F and 4.3 NH per nm²", "note": "This is one patch of 1.2 nm² of one glass, whose sites differ from each other and from other patches'. Its top has tetrahedra that share an edge, which may be unusually reactive.", "slab's_band_edges_from_the_vacuum_eV": {"r²SCAN+rVV10": {"highest_filled": -6.24, "lowest_empty": -2.17}, "HSE06-D3(BJ)": {"highest_filled": -6.92, "lowest_empty": -1.94}}}}, "precursor_on_the_clean_surfaces": {"W(110)": {"cell": "1.13 nm², 64 atoms before the gas, 3×3 k-points and 510 eV", "whole_molecule": {"held_by": "3 bonds between its Hf and the face's W and 3 bonds between its N and the face's W", "shortest_distances_Å": {"its Hf to the face's W": 2.97, "its N to the face's W": 2.3}, "its_most_stretched_bond": "Hf–N, by 7%", "bader_charge_of_the_bound_molecule_e": -0.37, "binding_energy_eV": {"r²SCAN+rVV10": -4.02, "rev-vdW-DF2": -3.41, "optB88-vdW": -3.36, "spread": "0.66 eV (16%)"}, "vibrations": "calculated", "desorption": {"log10_prefactor_per_second_at_250_C": 23.8, "log10_rate_constant_per_second": {"r²SCAN+rVV10": [-23.7, -14.6, -8.5], "rev-vdW-DF2": [-16.6, -8.8, -3.6], "optB88-vdW": [-15.9, -8.3, -3.2], "spread": [7.8, 6.3, 5.3]}}}, "fastest_reaction_by_r²SCAN+rVV10_at_250_C": {"equation": "Hf(NMe₂)₄ → C₈H₂₃HfN₄* + H*, by C–H scission", "sort": "scission of one of its C–H bonds", "lengths_at_its_top_Å": {"C–H, parting": 1.48}, "bader_charge_of_the_gas's_atoms_at_its_end_e": -1.24, "barrier_eV": {"r²SCAN+rVV10": 0.4, "rev-vdW-DF2": 0.37, "optB88-vdW": 0.44, "spread": "0.07 eV (18%)"}, "vibrations": "calculated", "log10_prefactor_per_second_at_250_C": 13.2}, "log10_rate_of_the_fastest_reaction_per_site_per_second": {"r²SCAN+rVV10": [4.1, 4.1, 4.0], "rev-vdW-DF2": [4.1, 4.1, 4.0], "optB88-vdW": [4.1, 4.1, 4.0], "spread": [0.0, 0.0, 0.0]}, "other_reactions": [{"equation": "Hf(NMe₂)₄ → Hf(NMe₂)₃* + NMe₂*", "doubts": ["Some of these results are doubtful; see the notes after them."], "notes_on_the_results": {"doubts": ["At 250 °C its product mostly falls back.", "One of its bonds parts where no saddle was located, so its saddle is that of another stage."]}}]}, "fluorinated Si₃N₄": {"cell": "1.16 nm², 95 atoms before the gas, 1×1 k-points and 570 eV", "whole_molecule": {"held_by": "1 bond between its N and the face's Si and 1 bond between its Hf and the face's N", "shortest_distances_Å": {"its N to the face's Si": 1.96, "its Hf to the face's N": 2.38}, "its_most_stretched_bond": "Hf–N, by 13%", "bader_charge_of_the_bound_molecule_e": 0.04, "binding_energy_eV": {"r²SCAN+rVV10": -1.39, "rev-vdW-DF2": -1.18, "optB88-vdW": -1.49, "HSE06-D3(BJ)": -1.5, "ωB97M-V": -1.54, "spread": "0.36 eV (26%)"}, "vibrations": "calculated", "desorption": {"log10_prefactor_per_second_at_250_C": 21.9, "log10_rate_constant_per_second": {"r²SCAN+rVV10": [7.1, 10.0, 11.9], "rev-vdW-DF2": [9.7, 12.0, "at once"], "optB88-vdW": [6.0, 9.0, 11.1], "HSE06-D3(BJ)": [5.8, 8.9, 11.0], "ωB97M-V": [5.4, 8.6, 10.7], "spread": [4.3, 3.4, null]}}}, "fastest_reaction_by_r²SCAN+rVV10_at_250_C": {"equation": "N–H* + Hf(NMe₂)₄ → N–Hf(NMe₂)₃* + HNMe₂", "doubts": ["Some of these results are doubtful; see the notes after them."], "sort": "exchange of its NMe₂ with the face's N–H", "lengths_at_its_top_Å": {"N–H, parting": 1.21, "H–N, forming": 1.44, "Hf–N, forming": 2.24}, "barrier_eV": {"r²SCAN+rVV10": 0.55, "rev-vdW-DF2": 0.55, "optB88-vdW": 0.6, "HSE06-D3(BJ)": 0.58, "ωB97M-V": 0.68, "spread": "0.13 eV (24%)"}, "top_eV": {"r²SCAN+rVV10": -0.85, "rev-vdW-DF2": -0.64, "optB88-vdW": -0.89, "HSE06-D3(BJ)": -0.92, "ωB97M-V": -0.86, "spread": "0.28 eV (33%)"}, "reaction_energy_with_the_by_product_in_the_gas_eV": {"r²SCAN+rVV10": -0.88, "rev-vdW-DF2": -0.78, "optB88-vdW": -1.01, "HSE06-D3(BJ)": -1.11, "ωB97M-V": -0.99, "spread": "0.33 eV (38%)"}, "desorption_barrier_of_the_by_product_eV": {"r²SCAN+rVV10": 0.95, "rev-vdW-DF2": 0.82, "optB88-vdW": 0.93, "HSE06-D3(BJ)": 0.85, "ωB97M-V": 1.05, "spread": "0.23 eV (24%)"}, "vibrations": "calculated and estimated", "log10_prefactor_per_second_at_250_C": 12.0, "notes_on_the_results": {"doubts": ["On its path the molecule comes near its periodic image, so the values include that contact."]}}, "log10_rate_of_the_fastest_reaction_per_site_per_second": {"r²SCAN+rVV10": [3.5, 1.7, 0.5], "rev-vdW-DF2": [1.0, -0.3, -1.2], "optB88-vdW": [3.8, 2.1, 0.8], "HSE06-D3(BJ)": [4.0, 2.4, 1.1], "ωB97M-V": [3.6, 1.8, 0.6], "spread": [3.0, 2.7, 2.3]}, "other_reactions": [{"equation": "Hf(NMe₂)₄ → Hf(NMe₂)₃* + NMe₂*, opening one of the face's Si–N bonds", "doubts": ["Some of these results are doubtful; see the notes after them."], "r²SCAN+rVV10": {"top_eV": -0.96, "reaction_energy_eV": -1.42}, "notes_on_the_results": {"doubts": ["At 250 °C its product mostly falls back.", "Its saddle is very loose, or another motion's.", "On its path the molecule comes near its periodic image, so the values include that contact."]}}, {"equation": "F* + Hf(NMe₂)₄ → NMe₂* + HfF(NMe₂)₃", "r²SCAN+rVV10": {"top_eV": -0.35, "reaction_energy_with_the_by_product_in_the_gas_eV": -0.44}}]}}, "inhibitor_on_the_clean_surfaces": {"W(110)": {"cell": "1.13 nm², 64 atoms before the gas, 3×3 k-points and 510 eV", "whole_molecule": {"held_by": "1 bond between its N and the face's W", "shortest_distances_Å": {"its N to the face's W": 2.41}, "its_most_stretched_bond": "Si–N, by 6%", "bader_charge_of_the_bound_molecule_e": -0.08, "binding_energy_eV": {"r²SCAN+rVV10": -1.38, "rev-vdW-DF2": -1.11, "optB88-vdW": -1.14, "spread": "0.27 eV (20%)"}, "vibrations": "calculated", "desorption": {"log10_prefactor_per_second_at_250_C": 19.1, "log10_rate_constant_per_second": {"r²SCAN+rVV10": [3.1, 6.2, 8.3], "rev-vdW-DF2": [6.4, 8.8, 10.5], "optB88-vdW": [6.1, 8.6, 10.2], "spread": [3.3, 2.6, 2.2]}}}, "fastest_reaction_by_r²SCAN+rVV10_at_250_C": {"equation": "SiMe₃(NMe₂) → C₅H₁₄NSi* + H*, by C–H scission", "doubts": ["Some of these results are doubtful; see the notes after them."], "sort": "scission of one of its C–H bonds", "lengths_at_its_top_Å": {"C–H, parting": 1.39}, "bader_charge_of_the_gas's_atoms_at_its_end_e": -1.13, "barrier_eV": {"r²SCAN+rVV10": 0.32, "rev-vdW-DF2": 0.34, "optB88-vdW": 0.43, "spread": "0.11 eV (34%)"}, "vibrations": "calculated", "log10_prefactor_per_second_at_250_C": 12.1, "notes_on_the_results": {"doubts": ["Its reaction energy is that of a lower form of the product, to which no way was calculated."]}}, "log10_rate_of_the_fastest_reaction_per_site_per_second": {"r²SCAN+rVV10": [5.4, 5.3, 5.3], "rev-vdW-DF2": [5.4, 5.3, 4.8], "optB88-vdW": [5.4, 5.2, 4.4], "spread": [0.0, 0.1, 0.9]}, "other_reactions": [{"equation": "SiMe₃(NMe₂) → SiMe₃* + NMe₂*", "doubts": ["Some of these results are doubtful; see the notes after them."], "notes_on_the_results": {"doubts": ["No path was found.", "On its path the molecule comes near its periodic image, so the values include that contact."]}}]}, "fluorinated Si₃N₄": {"cell": "1.16 nm², 95 atoms before the gas, 1×1 k-points and 570 eV", "whole_molecule": {"held_by": "1 hydrogen bond between its N and the face's H", "shortest_distances_Å": {"its N to the face's H": 2.03}, "bader_charge_of_the_bound_molecule_e": 0.05, "binding_energy_eV": {"r²SCAN+rVV10": -0.76, "rev-vdW-DF2": -0.7, "optB88-vdW": -0.91, "HSE06-D3(BJ)": -0.85, "ωB97M-V": -0.82, "spread": "0.21 eV (28%)"}, "vibrations": "calculated", "desorption": {"log10_prefactor_per_second_at_250_C": 18.0, "log10_rate_constant_per_second": {"r²SCAN+rVV10": [10.3, 11.8, 12.8], "rev-vdW-DF2": [11.0, 12.4, "at once"], "optB88-vdW": [8.5, 10.4, 11.6], "HSE06-D3(BJ)": [9.3, 10.9, 12.1], "ωB97M-V": [9.6, 11.2, 12.3], "spread": [2.5, 2.0, null]}}}, "fastest_reaction_by_r²SCAN+rVV10_at_250_C": {"equation": "N–H* + SiMe₃(NMe₂) → N–SiMe₃* + HNMe₂", "sort": "exchange of its NMe₂ with the face's N–H", "lengths_at_its_top_Å": {"N–H, parting": 1.86, "H–N, forming": 1.04, "Si–N, forming": 2.43}, "barrier_eV": {"r²SCAN+rVV10": 1.15, "rev-vdW-DF2": 1.09, "optB88-vdW": 1.13, "HSE06-D3(BJ)": 1.16, "ωB97M-V": 1.13, "spread": "0.07 eV (6%)"}, "top_eV": {"r²SCAN+rVV10": 0.39, "rev-vdW-DF2": 0.39, "optB88-vdW": 0.22, "HSE06-D3(BJ)": 0.31, "ωB97M-V": 0.31, "spread": "0.17 eV (44%)"}, "reaction_energy_with_the_by_product_in_the_gas_eV": {"r²SCAN+rVV10": -0.49, "rev-vdW-DF2": -0.46, "optB88-vdW": -0.57, "HSE06-D3(BJ)": -0.66, "ωB97M-V": -0.55, "spread": "0.20 eV (41%)"}, "desorption_barrier_of_the_by_product_eV": {"r²SCAN+rVV10": 0.45, "rev-vdW-DF2": 0.39, "optB88-vdW": 0.55, "HSE06-D3(BJ)": 0.48, "ωB97M-V": 0.49, "spread": "0.16 eV (36%)"}, "vibrations": "calculated", "log10_prefactor_per_second_at_250_C": 11.7}, "log10_rate_of_the_fastest_reaction_per_site_per_second": {"r²SCAN+rVV10": [-7.3, -6.3, -5.5], "rev-vdW-DF2": [-7.6, -6.4, -5.5], "optB88-vdW": [-5.3, -4.7, -4.1], "HSE06-D3(BJ)": [-6.5, -5.6, -4.8], "ωB97M-V": [-6.6, -5.6, -4.9], "spread": [2.3, 1.7, 1.4]}, "other_reactions": [{"equation": "SiMe₃(NMe₂) → SiMe₃* + NMe₂*, opening one of the face's Si–N bonds", "doubts": ["Some of these results are doubtful; see the notes after them."], "r²SCAN+rVV10": {"top_eV": 0.25, "reaction_energy_eV": -0.77}, "notes_on_the_results": {"doubts": ["At 250 °C its product mostly falls back.", "One of its bonds parts where no saddle was located, so its saddle is that of another stage."]}}]}}, "inhibitor_layers": {"W(110)": {"form": "a layer of SiC₅H₁₄N from SiMe₃(NMe₂), held by C–W and N–W bonds (SiMe₃(NMe₂) → SiC₅H₁₄N* + ½ H₂)", "molecules_in_the_cell": 3, "molecules_per_nm2": 2.0, "height_Å": 5.4, "bonds_to_the_face": {"Si–W": {"for_each_molecule": 0.3, "mean_Å": 3.18}, "C–W": {"for_each_molecule": 2.3, "mean_Å": 2.36}, "N–W": {"for_each_molecule": 1.0, "mean_Å": 2.4}}, "share_of_the_face_hidden_from_above": 0.84, "widest_opening_from_above_Å": 1.4, "widest_opening_with_one_missing_Å": 7.0, "energy_of_adding_the_first_eV": {"r²SCAN+rVV10": -1.63, "rev-vdW-DF2": -1.39, "optB88-vdW": -1.34, "spread": "0.29 eV (18%)"}, "loss_by_heat": {"equation": "C₅H₁₄NSi* → CH₂* + C₄H₁₂NSi*", "doubts": ["Only the scission of one of each molecule's Si–C bonds was searched. Its other bonds may part far sooner.", "Some of these results are doubtful; see the notes after them."], "vibrations": "calculated and estimated", "log10_rate_of_crossing_its_top_per_molecule_per_second": {"r²SCAN+rVV10": [10.7, 11.0, 11.3], "rev-vdW-DF2": [10.5, 10.9, 11.1], "optB88-vdW": [9.7, 10.2, 10.6], "spread": [1.0, 0.8, 0.7]}, "notes_on_the_results": {"doubts": ["By r²SCAN+rVV10 at 250 °C its product mostly falls back, so its rate of crossing is an upper limit on its decomposing by this path.", "In C₅H₁₄NSi* → CH₂* + C₄H₁₂NSi* nothing was followed to the gas. Its products lie where the path ended, which may be far above their lowest places. So the molecule may decompose nearly as fast as it crosses that top."]}}, "loss_by_H₂O": {"equation": "C₅H₁₄NSi* + H₂O → SiMe₃(NMe₂) + OH*", "doubts": ["Some of these results are doubtful; see the notes after them."], "reaction_energy_with_the_by_product_in_the_gas_eV": {"r²SCAN+rVV10": 0.43, "rev-vdW-DF2": 0.32, "optB88-vdW": 0.3, "spread": "0.13 eV (30%)"}, "the_same_with_the_product_settled_to_a_lower_form_which_the_rates_do_not_use_eV": {"r²SCAN+rVV10": 0.1, "rev-vdW-DF2": 0.02, "optB88-vdW": 0.02, "spread": "0.08 eV (80%)"}, "vibrations": "calculated", "log10_rate_per_molecule_per_second": {"r²SCAN+rVV10": [-1.4, -0.8, -0.4], "rev-vdW-DF2": [-1.6, -1.0, -0.5], "optB88-vdW": [-0.6, -0.1, 0.2], "spread": [1.0, 0.9, 0.7]}, "notes_on_the_results": {"doubts": ["The layer is crowded, in that its weakest molecule gains 0.3 eV less than a lone one in r²SCAN+rVV10. Any one molecule's loss can relieve that, so a fast loss may only thin the layer."]}}}, "fluorinated Si₃N₄": {"form": "a layer of SiC₃H₉ and C₂H₆N from SiMe₃(NMe₂), held by Si–N bonds, in which each molecule has opened one of the face's own bonds (SiMe₃(NMe₂) → SiC₃H₉* + C₂H₆N*)", "doubts": ["Some of these results are doubtful; see the notes after them."], "molecules_in_the_cell": 1, "molecules_per_nm2": 0.9, "height_Å": 4.2, "bonds_to_the_face_of_its_largest_fragment": {"Si–N": {"for_each_molecule": 1.0, "mean_Å": 1.75}}, "share_of_the_face_hidden_from_above": 0.42, "widest_opening_from_above_Å": 6.5, "face's_protons_left_in_the_cell": {"N–H": 5}, "energy_of_adding_the_first_eV": {"r²SCAN+rVV10": -0.82, "rev-vdW-DF2": -0.73, "optB88-vdW": -0.99, "HSE06-D3(BJ)": -0.87, "ωB97M-V": -0.89, "spread": "0.26 eV (32%)"}, "notes_on_the_results": {"doubts": ["By r²SCAN+rVV10 this form wouldn't be taken up in 100 s at 100 Pa and then stay for a second, between 100 and 300 °C, so the layer may not form.", "The layer that we call full hides 42% of the face, not counting the face's own groups, and has an opening 6.5 Å wide. Molecules in another form might fill that."]}}}, "precursor_on_a_full_layer": {"fluorinated Si₃N₄": "It wasn't calculated, since this layer isn't shown to stay at any of these temperatures, by any of the methods."}, "precursor_on_a_layer_with_one_molecule_missing": {"W(110)": {"note": "These take the layer as given, though r²SCAN+rVV10 doesn't show it to stay at 150 or 250 or 350 °C.", "cell": "1.48 nm², with 126 atoms in the slab and its layer, 2×2 k-points and a cutoff of 510 eV", "not_searched": ["No further reaction was searched, since in the learned potential the precursor reacts freely with the face itself."], "whole_molecule": {"held_by": "bonding of its Hf to the face's W and bonding of its N to the face's W", "shortest_distances_Å": {"its Hf to the face's W": 2.97}, "height_of_its_Hf_above_the_undisturbed_layer's_highest_heavy_atom_Å": -2.2, "bader_charge_of_the_bound_molecule_e": -0.47, "binding_energy_eV": {"r²SCAN+rVV10": -2.35, "rev-vdW-DF2": -1.78, "optB88-vdW": -1.86, "spread": "0.57 eV (24%)"}, "vibrations": "estimated", "desorption": {"log10_prefactor_per_second_at_250_C": 25.2, "log10_rate_constant_per_second": {"r²SCAN+rVV10": [-2.1, 3.1, 6.6], "rev-vdW-DF2": [4.7, 8.7, 11.3], "optB88-vdW": [3.8, 7.9, 10.7], "spread": [6.8, 5.6, 4.7]}}}, "fastest_reaction_by_r²SCAN+rVV10_at_250_C": {"equation": "Hf(NMe₂)₄ → C₈H₂₃HfN₄* + H*, by C–H scission", "doubts": ["Some of these results are doubtful; see the notes after them."], "sort": "scission of one of its C–H bonds", "lengths_at_its_top_Å": {"C–H, parting": 1.37}, "barrier_eV": {"r²SCAN+rVV10": 0.35, "rev-vdW-DF2": 0.31, "optB88-vdW": 0.34, "spread": "0.04 eV (11%)"}, "vibrations": "estimated", "log10_prefactor_per_second_at_250_C": 13.7, "notes_on_the_results": {"doubts": ["Its saddle wasn't followed down to the reactants and the products."]}}, "log10_rate_of_the_fastest_reaction_per_site_per_second": {"r²SCAN+rVV10": [4.1, 4.1, 4.0], "rev-vdW-DF2": [4.1, 4.1, 3.8], "optB88-vdW": [4.1, 4.1, 4.0], "spread": [0.0, 0.0, 0.2]}}, "fluorinated Si₃N₄": "It wasn't calculated, since this layer isn't shown to stay at any of these temperatures, by any of the methods."}, "comparison": {"about": "These are calculated steps on ideal slabs, and no forecast of whether or where a film grows, even where the methods agree. A rule that we built on such steps called 22 of 50 published cases of selective deposition rightly (44%), where always saying “no selectivity” gets 25. What follows comes from the same states as the rates above. The precursor's uptake is how often an empty site gains it for at least a second. Where the bound molecule stays that long, every collision is assumed to count, less any that a calculated saddle before that state turns back. Otherwise it's the collisions times the chance of its likeliest reaction that leaves its central atom there. It has a range where a product can fall back or carry that atom off, or where the whole molecule, if it ignored its neighbours, would fill most sites but leaves within a second, as the further step that uses that state up takes a second or no time. Where r²SCAN+rVV10 has a by-product leave within that second, its calculated exit is the further step, and gives no range. By our own criterion the inhibitor stays where a lone molecule takes the layer's form within 100 s at 100 Pa, and then can't return to the gas within a second. A form that loses an H to a metal, or an acidic one to a bare metallic nitride's N or a metal's adsorbed O (whose hop to the metal is assumed), stays instead unless it's over 0.2 eV uphill in free energy, with that H adsorbed or gone as H₂ at 0.1 Pa, and always where we lack the H's energy. The layer is then taken to be complete, unless heat removes one of its molecules, or takes one over the top of a scission on a metal (other than a β hydrogen's), within a second, which may only thin it, and the precursor then has no rate. Nor has it where a form that wouldn't last crosses such a top, or loses one of two fragments other than H, sooner than it returns to the gas. Otherwise, where no form stays the surface is taken to be clean, though a few molecules may still break there, and where only another form does, whose layer wasn't calculated, the precursor has no rate. A layer is full by our own cut-off on what a further molecule gains, and a missing molecule's site is as it was before the inhibitor came. Further bonds, cross-links and reactions of a molecule's leftover ligands are left out, and only a few sorts of loss were searched. A form that has given off a by-product is assumed not to return, though on a hydroxylated oxide it might, by taking a neighbouring OH's proton.", "the_inhibitor's_fate": {"W(110)": {"note": "These leave out a possible way of decomposing, which wasn't searched.", "r²SCAN+rVV10": ["thins or decomposes", "thins or decomposes", "thins or decomposes"], "rev-vdW-DF2": ["thins or decomposes", "thins or decomposes", "thins or decomposes"], "optB88-vdW": ["thins or decomposes", "thins or decomposes", "thins or decomposes"]}, "fluorinated Si₃N₄": {"r²SCAN+rVV10": ["doesn't stay", "doesn't stay", "doesn't stay"], "rev-vdW-DF2": ["doesn't stay", "doesn't stay", "doesn't stay"], "optB88-vdW": ["doesn't stay", "doesn't stay", "doesn't stay"], "HSE06-D3(BJ)": ["doesn't stay", "doesn't stay", "doesn't stay"], "ωB97M-V": ["doesn't stay", "doesn't stay", "doesn't stay"]}}, "log10_of_the_precursor's_uptake_on_W(110)_over_that_on_fluorinated Si₃N₄": {"without the inhibitor": {"r²SCAN+rVV10": [0.7, 2.4, 3.6], "rev-vdW-DF2": ["1.5 to 3.1", "3.0 to 4.4", "4.0 to 5.3"], "optB88-vdW": [0.3, "0.1 to 1.9", "1.1 to 3.2"], "spread": [2.8, 2.9, 2.9]}}, "at_250_C": {"the inhibitor": "By r²SCAN+rVV10, on W(110) the inhibitor thins or decomposes, and on fluorinated Si₃N₄ it doesn't stay. On W(110) heat breaks up a better-held molecule of the layer in very roughly 10^-11 s (C₅H₁₄NSi* → CH₂* + C₄H₁₂NSi*, -0.3 eV), though its fragments may rejoin. What that leaves can differ from the calculated gap. On W(110) H₂O removes a better-held molecule of the layer in about 10^1 s (C₅H₁₄NSi* + H₂O → SiMe₃(NMe₂) + OH*, +0.4 eV), which may only thin it, as it's crowded. What that leaves can differ from the calculated gap.", "without the inhibitor": "By r²SCAN+rVV10, on W(110) the precursor binds by 4.0 eV and stays, and is assumed to be taken up at every collision, which is an upper limit, as any barrier on its way in is left out. On fluorinated Si₃N₄ the precursor is taken up by reacting (N–H* + Hf(NMe₂)₄ → N–Hf(NMe₂)₃* + HNMe₂), at about 10^2 s⁻¹. On fluorinated Si₃N₄ part of that reaction's way has no calculated top, so the rate may be too high. On fluorinated Si₃N₄ the precursor also reacts and leaves again (F* + Hf(NMe₂)₄ → NMe₂* + HfF(NMe₂)₃), at about 10^-3 s⁻¹, which doesn't deposit its central atom but changes the face. Its calculated uptake is at least tenfold faster on W(110) by r²SCAN+rVV10 and rev-vdW-DF2, but left undecided between the two by optB88-vdW. It's over 1 s⁻¹ on both by r²SCAN+rVV10 and optB88-vdW."}}, "run_times": {"about": "Measured hours of all the calculations that this pair draws on, most of which other records share. A card is a GPU.", "programs": ["dft", "dft", "PET-MAD-S 1.6.0", "simple-dftd3 1.7"], "r²SCAN+rVV10": {"core_hours": 1557.24}, "rev-vdW-DF2": {"core_hours": 110.48}, "optB88-vdW": {"core_hours": 113.24}, "HSE06-D3(BJ)": {"core_hours": 37.18}, "ωB97M-V": {"core_hours": 90.78, "card_hours": 0.01}, "searches, and other runs": {"core_hours": 544.01, "card_hours": 0.32}}}